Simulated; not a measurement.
{"formula": "Ca2OsIO6", "space_group": "C2/m", "property": "Bader charges", "method": {"name": "r²SCAN, with Bader's analysis of the density", "program": "our DFT code", "known_error": "In our tests on over 100 crystals, our DFT code's and VASP's mean charges of an element differed by 0.01 e in the median, and by about 0.3 e at most, in perchlorates, where our DFT code's match a calculation with all the electrons."}, "notes": ["A Bader charge is not an oxidation state: in a salt it's usually smaller, and in an alloy it also counts how the atoms share the space.", "Our own script averages the atoms' charges, and gives any maximum of the density on a bond between two like atoms of a non-metal or metalloid to those atoms.", "The values leave out spin–orbit coupling.", "The remaining notes are on the crystal's structure and ground state.", "The magnetic orders were compared without spin–orbit coupling, which is strong on Os, and can change which is lowest.", "r²SCAN can choose the wrong magnetic order, or give one to a crystal that really has none."], "caution": "The crystal's structure or ground state is in some doubt; see the notes after the results.", "values": {"mean_charges_e": {"Ca": 1.63, "Os": 2.75, "I": 0.57, "O": -1.1}, "mean_basin_volumes_Å3": {"Ca": 12.2, "Os": 9.4, "I": 32.4, "O": 13.7}}, "structure": {"cell": {"a": 7.173, "b": 8.837, "c": 5.359, "beta": 119.28}, "sites": [["Ca", "4g", 0, 0.2229, 0], ["Os", "2c", 0, 0, 0.5], ["I", "2d", 0, 0.5, 0.5], ["O", "4i", 0.1565, 0, 0.2896], ["O", "8j", 0.1778, 0.1493, 0.7437]], "relaxed_in": "r²SCAN", "starting_structure": "a calculated one from the Open Quantum Materials Database"}, "ground_state": {"method": "r²SCAN", "program": "our DFT code", "energy_above_hull_meV_per_atom": 36, "magnetic_order": "antiferromagnetic"}, "notes_on_the_results": {"notes": ["The remaining notes are on the crystal's structure and ground state.", "The crystal's relaxation began in space group P-1 with 10 atoms in the primitive cell, and ended within 0.03 Å of the higher symmetry of space group C2/m.", "Without a U, the gap in r²SCAN of a compound with moments on an open d shell can be several times too narrow."]}, "run_times": {"this_property": ["Our DFT code, r²SCAN single point with Bader charges (20 atoms, 384 k-points, spin-polarised): 2.5 min on 16 vCPUs (Intel Xeon)."]}}